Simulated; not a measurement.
{"formula": "Ga2O3", "space_group": "C2/m", "property": "relaxed structure and ground state", "method": {"name": "rVV10", "program": "VASP 6.6.1", "in_general": "The crystal is relaxed with density functional theory in VASP, a plane-wave PAW code, using rVV10, a nonlocal van der Waals functional, with spin. DFT starts from a learned potential's guess (PET-MAD or PET-OMat) where that lies near the starting structure, and from the starting structure too where the guess goes far. A few collinear magnetic orders are tried wherever a moment survives, and the relaxation keeps the starting symmetry unless such an order lowers it. All this is at 0 K, for perfectly ordered crystals, without zero-point energy, spin–orbit coupling or a Hubbard U. VASP gives the energies, forces and stresses, and our own optimiser moves the atoms and the cell, with the stress corrected for the finite cutoff."}, "structure": {"cell": {"a": 12.475, "b": 3.101, "c": 5.904, "beta": 103.71}, "sites": [["Ga", "4i", 0.0904, 0, 0.2945], ["Ga", "4i", 0.3414, 0, 0.187], ["O", "4i", 0.1651, 0, 0.6087], ["O", "4i", 0.1734, 0, 0.063], ["O", "4i", 0.4961, 0, 0.7559]], "relaxed_in": "rVV10", "starting_structure": "a measured one from the Crystallography Open Database", "before_relaxation": {"space_group": "C2/m", "cell": {"a": 12.214, "b": 3.037, "c": 5.798, "beta": 103.83}, "sites": [["Ga", "4i", 0.0905, 0, 0.2946], ["Ga", "4i", 0.3413, 0, 0.186], ["O", "4i", 0.1645, 0, 0.6098], ["O", "4i", 0.1733, 0, 0.0632], ["O", "4i", 0.4959, 0, 0.7566]]}}, "values": {"volume_Å3_per_atom": 11.1, "density_g_per_cm3": 5.61, "formation_energy_eV_per_atom": -1.959, "band_gap_eV": 1.75, "least_direct_gap_eV": 1.77, "magnetic_order": "none"}, "measured": ["Measured at 273 K: a = 12.214 Å, b = 3.037 Å, c = 5.798 Å and β = 103.83° (Åhman et al., Acta Crystallographica C, 1996; COD 2004987). The relaxed volume is 6.2% larger. In the measured cell, the relaxed fractional coordinates put every atom within 0.02 Å of its measured place."], "notes_on_the_results": {"notes": ["Relaxed Ga₂O₃: space group C2/m, 10 atoms in the primitive cell, 11.10 Å³ per atom, 5.61 g/cm³", "Neighbours: Ga1 has 4 O (3 at 1.87 and 1 at 1.90 Å) [GaO₄ tetrahedron, angles 106 to 119°]. Ga2 has 6 O at 1.97 to 2.12 Å [GaO₆ octahedron, angles 81 to 103°]. O1 has 3 Ga (1 at 1.87 and 2 at 1.98 Å). O2 has 4 Ga (1 at 1.90, 1 at 2.05 and 2 at 2.12 Å). O3 has 3 Ga (2 at 1.87 and 1 at 1.97 Å). The shortest Ga–Ga distance is 3.10 Å.", "Formation energy: −1.959 eV per atom, from α-Ga (space group Cmce) and O₂ molecules.", "Magnetism: no moments survive from a start with parallel spins.", "Band gap (rVV10): 1.75 eV, indirect, from a point near k = (1, 0.1, −0.5) to Γ. The least direct gap is 1.77 eV, at Γ. Here k is in the reciprocal axes of the conventional cell."]}, "run_times": {"this_calculation": ["VASP, rVV10 single point, 2 runs (10 atoms): 30 s (48 k-points, spin-polarised, light settings) and 70 s (200 k-points) on 16 vCPUs.", "The learned potential PET-OMat, finite-difference Hessian to precondition DFT's relaxation (10 atoms): 13 s on 4 vCPUs (AMD EPYC).", "VASP, rVV10 relaxation (10 atoms, 48 k-points, 3 steps): 89 s on 16 vCPUs (Intel Xeon).", "VASP, rVV10 single point with band energies (10 atoms, 96 k-points, bands at 227 k-points): 2.0 min on 16 vCPUs (Intel Xeon).", "Together these used 84 vCPU-minutes."]}}